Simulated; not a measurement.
{"series": "Ions by the loss of Cl from RhCl(CO)ₙ, in the gas", "what_changes": "the number of CO ligands, n", "about": "These values are gathered from the members' own records, and the series may have further members that aren't given here. A pair of members is compared in the methods that have both. The methods disagree on it if two put it in opposite orders, each by more than any stated margin, and it's otherwise too close to tell if one is within that margin. Signs are counted likewise. A percentage is null where the mean size is within the margin. Agreement between methods doesn't show that they're right.", "quantities": [{"quantity": "the threshold at 0 K of dissociative attachment, with the electron on what is lost, in eV", "methods_and_checks": ["A threshold is the least energy that an electron has to bring for the parts at rest, with no barrier or resonance calculated, and a negative one means that the step gives out energy. Single points in PySCF, in a triple-zeta basis with diffuse functions (quadruple zeta for CCSD(T)), on ωB97X-D3(BJ) structures, with a shared spin–orbit shift and, unless the value is vertical, zero-point energy. A member may never have been made. Each ion has the lowest form that any start reached. Other isomers weren't searched for, and may lie lower. Thresholds of attachment aren't checked against measurements."], "members": [{"member": "e⁻ + RhCl → Rh + Cl⁻", "note": "The doublet of Rh lies too close to its quartet to be sure of its spin. One determinant may give only part of the spin–orbit lowering of the free Rh, so thresholds that produce it may be too high.", "ωB97M-V": 0.14, "PBE0-D3(BJ)": -0.01, "r²SCAN-D4": 0.0, "B2GP-PLYP-D3(BJ)": -0.04, "CCSD(T)": -0.06}, {"member": "e⁻ + RhCl(CO) → Rh(CO) + Cl⁻", "note": "The singlet of RhCl(CO) lies too close to its triplet to be sure of its spin.", "ωB97M-V": -0.3, "PBE0-D3(BJ)": -0.12, "r²SCAN-D4": -0.04, "B2GP-PLYP-D3(BJ)": -0.36, "CCSD(T)": -0.25}, {"member": "e⁻ + RhCl(CO)2 → Rh(CO)2 + Cl⁻", "ωB97M-V": 0.09, "PBE0-D3(BJ)": 0.16, "r²SCAN-D4": 0.25, "B2GP-PLYP-D3(BJ)": 0.14, "CCSD(T)": 0.22}, {"member": "e⁻ + RhCl(CO)3 → Rh(CO)3 + Cl⁻", "ωB97M-V": 0.12, "PBE0-D3(BJ)": 0.09, "r²SCAN-D4": 0.07, "B2GP-PLYP-D3(BJ)": 0.08, "CCSD(T)": 0.19}], "agreement": {"margin": 0.05, "all methods": {"on_each_member's_sign": {"agree": 2, "disagree": 1, "too_close_to_tell": 1}, "on_each_pair's_order": {"agree": 2, "disagree": 0, "too_close_to_tell": 4}}, "PBE0-D3(BJ) against ωB97M-V": {"on_each_member's_sign": {"agree": 3, "disagree": 0, "too_close_to_tell": 1}, "on_each_pair's_order": {"agree": 3, "disagree": 0, "too_close_to_tell": 3}, "mean_difference": 0.0175, "mean_absolute_difference_as_percent_of_the_mean_size": 66.2, "mean_absolute_difference_in_changes_between_members_as_percent_of_their_mean_size": 80.7}, "r²SCAN-D4 against ωB97M-V": {"on_each_member's_sign": {"agree": 2, "disagree": 0, "too_close_to_tell": 2}, "on_each_pair's_order": {"agree": 2, "disagree": 0, "too_close_to_tell": 4}, "mean_difference": 0.0575, "mean_absolute_difference_as_percent_of_the_mean_size": 93.8, "mean_absolute_difference_in_changes_between_members_as_percent_of_their_mean_size": 104.4}, "B2GP-PLYP-D3(BJ) against ωB97M-V": {"on_each_member's_sign": {"agree": 3, "disagree": 0, "too_close_to_tell": 1}, "on_each_pair's_order": {"agree": 3, "disagree": 0, "too_close_to_tell": 3}, "mean_difference": -0.0575, "mean_absolute_difference_as_percent_of_the_mean_size": 50.8, "mean_absolute_difference_in_changes_between_members_as_percent_of_their_mean_size": 52.6}, "CCSD(T) against ωB97M-V": {"on_each_member's_sign": {"agree": 3, "disagree": 1}, "on_each_pair's_order": {"agree": 3, "disagree": 0, "too_close_to_tell": 3}, "mean_difference": 0.0125, "mean_absolute_difference_as_percent_of_the_mean_size": 69.2, "mean_absolute_difference_in_changes_between_members_as_percent_of_their_mean_size": 74.8}}}, {"quantity": "the threshold at 0 K of dissociative ionisation, in eV", "methods_and_checks": ["A threshold is the least energy that an electron has to bring for the parts at rest, with no barrier or resonance calculated, and a negative one means that the step gives out energy. Single points in PySCF, in a triple-zeta basis with diffuse functions (quadruple zeta for CCSD(T)), on ωB97X-D3(BJ) structures, with a shared spin–orbit shift and, unless the value is vertical, zero-point energy. A member may never have been made. Each ion has the lowest form that any start reached. Other isomers weren't searched for, and may lie lower. The check that follows covers only the members that are marked as within it. On 16 measured thresholds of dissociative ionisation (of halomethanes, three hydrides and three carbonyls), ωB97M-V is off by a mean of 0.25 eV (2.1%), which passes the limit of 3% that was set beforehand, as do its trends."], "members": [{"member": "e⁻ + RhCl → Rh⁺ + Cl + 2 e⁻", "note": "One determinant may give only part of the spin–orbit lowering of the free Rh⁺, so thresholds that produce it may be too high.", "ωB97M-V": 10.84, "PBE0-D3(BJ)": 11.04, "r²SCAN-D4": 11.28, "B2GP-PLYP-D3(BJ)": 10.87, "CCSD(T)": 10.9}, {"member": "e⁻ + RhCl(CO) → Rh(CO)⁺ + Cl + 2 e⁻", "note": "The singlet of RhCl(CO) lies too close to its triplet to be sure of its spin.", "ωB97M-V": 10.97, "PBE0-D3(BJ)": 11.2, "r²SCAN-D4": 11.48, "B2GP-PLYP-D3(BJ)": 11.12, "CCSD(T)": 11.14}, {"member": "e⁻ + RhCl(CO)2 → Rh(CO)2⁺ + Cl + 2 e⁻", "note": "The methods disagree on the spin of Rh(CO)2⁺: the triplet is lower in ωB97M-V, by up to 0.08 eV. The relaxed Rh(CO)2⁺ is taken as the singlet in every method.", "ωB97M-V": 11.33, "PBE0-D3(BJ)": 11.53, "r²SCAN-D4": 11.83, "B2GP-PLYP-D3(BJ)": 11.62, "CCSD(T)": 11.52}, {"member": "e⁻ + RhCl(CO)3 → Rh(CO)3⁺ + Cl + 2 e⁻", "ωB97M-V": 10.98, "PBE0-D3(BJ)": 11.12, "r²SCAN-D4": 11.37, "B2GP-PLYP-D3(BJ)": 11.21, "CCSD(T)": 11.12}], "agreement": {"margin": 0.05, "all methods": {"on_each_member's_sign": {"agree": 4, "disagree": 0}, "on_each_pair's_order": {"agree": 5, "disagree": 1}}, "PBE0-D3(BJ) against ωB97M-V": {"on_each_member's_sign": {"agree": 4, "disagree": 0}, "on_each_pair's_order": {"agree": 5, "disagree": 0, "too_close_to_tell": 1}, "mean_difference": 0.192, "mean_absolute_difference_as_percent_of_the_mean_size": 1.7, "mean_absolute_difference_in_changes_between_members_as_percent_of_their_mean_size": 18.2}, "r²SCAN-D4 against ωB97M-V": {"on_each_member's_sign": {"agree": 4, "disagree": 0}, "on_each_pair's_order": {"agree": 5, "disagree": 0, "too_close_to_tell": 1}, "mean_difference": 0.46, "mean_absolute_difference_as_percent_of_the_mean_size": 4.2, "mean_absolute_difference_in_changes_between_members_as_percent_of_their_mean_size": 28.4}, "B2GP-PLYP-D3(BJ) against ωB97M-V": {"on_each_member's_sign": {"agree": 4, "disagree": 0}, "on_each_pair's_order": {"agree": 5, "disagree": 0, "too_close_to_tell": 1}, "mean_difference": 0.175, "mean_absolute_difference_as_percent_of_the_mean_size": 1.6, "mean_absolute_difference_in_changes_between_members_as_percent_of_their_mean_size": 58.1}, "CCSD(T) against ωB97M-V": {"on_each_member's_sign": {"agree": 4, "disagree": 0}, "on_each_pair's_order": {"agree": 5, "disagree": 0, "too_close_to_tell": 1}, "mean_difference": 0.14, "mean_absolute_difference_as_percent_of_the_mean_size": 1.3, "mean_absolute_difference_in_changes_between_members_as_percent_of_their_mean_size": 28.4}}}, {"quantity": "the threshold at 0 K of dissociative attachment, with the electron on what remains, in eV", "methods_and_checks": ["A threshold is the least energy that an electron has to bring for the parts at rest, with no barrier or resonance calculated, and a negative one means that the step gives out energy. Single points in PySCF, in a triple-zeta basis with diffuse functions (quadruple zeta for CCSD(T)), on ωB97X-D3(BJ) structures, with a shared spin–orbit shift and, unless the value is vertical, zero-point energy. A member may never have been made. Each ion has the lowest form that any start reached. Other isomers weren't searched for, and may lie lower. Thresholds of attachment aren't checked against measurements."], "members": [{"member": "e⁻ + RhCl → Rh⁻ + Cl", "note": "ωB97M-V is 0.40 eV from CCSD(T) for this value, so the main value is unsure. One determinant may give only part of the spin–orbit lowering of the free Rh⁻, so thresholds that produce it may be too high.", "ωB97M-V": 2.73, "PBE0-D3(BJ)": 2.6, "r²SCAN-D4": 2.56, "B2GP-PLYP-D3(BJ)": 2.5, "CCSD(T)": 2.33}, {"member": "e⁻ + RhCl(CO) → Rh(CO)⁻ + Cl", "note": "ωB97M-V is 0.61 eV from CCSD(T) for this value, so the main value is unsure. The singlet of RhCl(CO) lies too close to its triplet to be sure of its spin.", "ωB97M-V": 2.43, "PBE0-D3(BJ)": 2.23, "r²SCAN-D4": 2.12, "B2GP-PLYP-D3(BJ)": 1.57, "CCSD(T)": 1.82}, {"member": "e⁻ + RhCl(CO)2 → Rh(CO)2⁻ + Cl", "ωB97M-V": 1.86, "PBE0-D3(BJ)": 1.66, "r²SCAN-D4": 1.59, "B2GP-PLYP-D3(BJ)": 1.12, "CCSD(T)": 1.51}, {"member": "e⁻ + RhCl(CO)3 → Rh(CO)3⁻ + Cl", "ωB97M-V": 1.55, "PBE0-D3(BJ)": 1.29, "r²SCAN-D4": 1.12, "B2GP-PLYP-D3(BJ)": 0.89, "CCSD(T)": 1.32}], "agreement": {"margin": 0.05, "all methods": {"on_each_member's_sign": {"agree": 4, "disagree": 0}, "on_each_pair's_order": {"agree": 6, "disagree": 0}}, "PBE0-D3(BJ) against ωB97M-V": {"on_each_member's_sign": {"agree": 4, "disagree": 0}, "on_each_pair's_order": {"agree": 6, "disagree": 0}, "mean_difference": -0.198, "mean_absolute_difference_as_percent_of_the_mean_size": 9.2, "mean_absolute_difference_in_changes_between_members_as_percent_of_their_mean_size": 9.5}, "r²SCAN-D4 against ωB97M-V": {"on_each_member's_sign": {"agree": 4, "disagree": 0}, "on_each_pair's_order": {"agree": 6, "disagree": 0}, "mean_difference": -0.295, "mean_absolute_difference_as_percent_of_the_mean_size": 13.8, "mean_absolute_difference_in_changes_between_members_as_percent_of_their_mean_size": 20.0}, "B2GP-PLYP-D3(BJ) against ωB97M-V": {"on_each_member's_sign": {"agree": 4, "disagree": 0}, "on_each_pair's_order": {"agree": 6, "disagree": 0}, "mean_difference": -0.623, "mean_absolute_difference_as_percent_of_the_mean_size": 29.1, "mean_absolute_difference_in_changes_between_members_as_percent_of_their_mean_size": 47.9}, "CCSD(T) against ωB97M-V": {"on_each_member's_sign": {"agree": 4, "disagree": 0}, "on_each_pair's_order": {"agree": 6, "disagree": 0}, "mean_difference": -0.398, "mean_absolute_difference_as_percent_of_the_mean_size": 18.6, "mean_absolute_difference_in_changes_between_members_as_percent_of_their_mean_size": 29.0}}}]}